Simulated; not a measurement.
{"material": "amorphous SiO₂/largely crystalline HfO₂ with an oxide layer of 50% Ce and 50% Cs, at 3.6×10¹⁴ cations/cm²", "family": "thinner and thicker dipole layers between amorphous silica and largely crystalline hafnia", "design": {"dopant": "Ce", "codopant": "Cs", "share": 50, "cations": 4}, "added_cations_1e14_per_cm2": {"Ce": 1.81, "Cs": 1.81}, "method": "Learned potentials made this structure. NEP89 quenched the two films, and PET-MAD relaxed them, and then, with every mass set to 25 u, melted the middle of the stack at 5000 K, held it at 3200 K for 4.5 ps, cooled it to 1400 K in 9 ps and then to 100 K, and relaxed it. r²SCAN at 500 eV (PAW, Γ point, dipole correction) then relaxed it for up to 12 steps, towards 0.12 eV/Å. Atoms tagged 0 stayed where the potentials put them, and those tagged 2 moved as one body. The undoped stacks' and crystalline oxides' values were calculated beforehand in the DFT code, with the same PAW files. A threshold shift is the vacuum step of a blank, which is the same stack with a layer of HfO₂, less this stack's. The blank's layer has as many cations as this one. What HSE06 adds to the blank is taken from a blank with eight. No cell was tested for whether bonds still join the silica to the hafnia.", "check_against_measurements": "At this dose the method failed its check. With La, Al and Y, mean shifts from the blank were 0.165 V off, where predicting no shift gives 0.166, though the three came out in the measured order. From the stack with no layer, which wasn't the check's zero, they were 0.05 V off. The measured values were interpolated or scaled from other doses, and the other elements and quantities are unchecked at this one. No measured shift was compared for Ce. No measured shift was compared for Cs.", "limits": "There is no silicon channel, gate metal or fixed charge, and the layer was put at the interface by hand. The potentials have no explicit long-range electrostatics. PET-MAD's energies favour large dipoles more than r²SCAN's do, so it probably exaggerates differences between layers. The slab's free faces can set its gap. The melt's height is fixed by an assumed volume for each oxide, which the added thickness mostly repeats.", "note": "This is one small glass. Its step scatters from glass to glass by 0.6 to 1.2 V, depending on the layer, so only the mean of many is a prediction. A state's shares are as the DFT code divides it among the atoms, and another division would give other shares.", "zero_of_the_shifts": "The blank only adds HfO₂ to HfO₂, which should shift nothing, yet its vacuum step lies 0.21 ± 0.05 V from that of the stack with no layer, for an unknown cause. So the zero of these shifts is unsure by about that much, and those from the blank were mostly more negative than the measured ones.", "threshold_shift_of_all_cells_V": {"mean": -0.886, "standard_error": 0.075, "cells": 119, "mean_from_the_stack_with_no_layer": -0.658}, "r2SCAN": {"vacuum_step_hafnia_less_silica_eV": -1.162, "slab_gap_eV": 1.431, "highest_filled_state_shares": {"O": 0.95, "Si": 0.0, "Hf": 0.05, "Cs": 0.0, "Ce": 0.0}, "lowest_empty_state_shares": {"O": 0.03, "Si": 0.0, "Hf": 0.0, "Cs": 0.0, "Ce": 0.97}, "threshold_shift_V": 0.243, "largest_force_left_eV_per_angstrom": 0.21, "dopants": {"Ce": {"effective_coordination_number": 4.21, "oxygen_bond_angstrom": 2.16, "share_of_its_oxygens_on_Si": 0.67, "share_of_its_oxygens_on_Hf": 0.44}, "Cs": {"effective_coordination_number": 8.62, "oxygen_bond_angstrom": 3.197, "share_of_its_oxygens_on_Si": 0.69, "share_of_its_oxygens_on_Hf": 0.5}}, "Si_O_Si_bridges": 43, "oxygens_on_one_Si": 10, "O_O_bonds": 0}, "structure_from_the_learned_potentials": {"cell_angstrom": [10.5, 10.5, 28.0], "elements": "O Si O Si O O O O O O Si O Si O O O O Si O Si O O O Si O O Si O O O O Si Si Si O O Si O Si O O O O O O O Si Si Si O Si O Si Si O Si O O O O Si O Si Si O O O O O O Si O O Hf O O Hf Hf Hf Hf O Hf O O Hf O Hf Hf Hf Hf O Hf O O O Hf O O Hf Hf O O O O O O O O O O O Hf Hf O O O O O Hf O Hf Hf O Hf Hf O O O Hf O O O O O O O Hf O O O O O O O O Cs Ce O O Cs O O Ce", "tags": "011100111010010010100100011001100000111000110001110100000111101111111011211212222112122221111221122112222122121211212221211211122221121111121211111111111", "positions_angstrom": [[3.092, 1.121, 7.467], [0.928, 9.226, 10.283], [5.935, 8.019, 11.512], [9.154, 0.503, 11.45], [2.183, 6.984, 5.676], [3.866, 6.94, 7.716], [1.777, 2.025, 9.638], [10.258, 8.236, 9.688], [1.819, 8.472, 11.367], [9.058, 6.115, 8.385], [6.638, 9.397, 10.964], [5.565, 9.463, 7.308], [1.804, 0.98, 8.432], [0.282, 5.66, 10.267], [3.583, 2.873, 5.653], [0.832, 9.074, 6.314], [8.28, 3.961, 10.439], [8.568, 6.41, 6.874], [1.835, 10.002, 9.171], [7.041, 9.083, 7.87], [3.903, 4.361, 7.95], [1.776, 5.981, 12.451], [1.005, 6.893, 7.987], [4.42, 4.039, 6.436], [9.868, 6.897, 5.985], [7.937, 6.509, 10.808], [8.023, 5.055, 11.596], [9.535, 0.22, 5.306], [8.294, 2.97, 7.935], [1.78, 1.526, 12.41], [7.964, 9.928, 11.757], [8.001, 0.454, 5.839], [0.483, 0.132, 6.041], [3.167, 1.306, 5.862], [6.786, 10.088, 5.101], [8.024, 4.979, 6.252], [5.571, 1.755, 11.12], [6.315, 2.336, 9.773], [4.09, 6.718, 15.832], [7.524, 7.674, 7.116], [7.779, 2.079, 5.66], [0.487, 0.898, 7.488], [7.06, 9.018, 9.454], [2.852, 6.391, 16.953], [7.997, 10.326, 7.368], [5.934, 3.531, 6.642], [3.774, 6.914, 6.072], [7.903, 2.694, 9.529], [2.371, 2.308, 11.115], [5.565, 0.106, 11.064], [7.532, 3.424, 6.584], [5.364, 6.069, 9.649], [3.947, 5.738, 8.823], [5.308, 9.598, 5.711], [4.627, 8.132, 5.36], [0.841, 7.464, 6.463], [4.285, 0.281, 5.294], [8.717, 1.466, 10.224], [0.037, 10.359, 11.021], [1.044, 9.932, 13.779], [0.683, 0.962, 13.517], [4.343, 5.45, 5.608], [10.358, 6.721, 9.129], [6.268, 6.514, 10.928], [4.961, 7.988, 16.364], [1.921, 3.812, 11.348], [3.99, 2.162, 11.139], [2.838, 5.797, 9.952], [8.874, 4.697, 12.913], [1.712, 0.873, 5.229], [1.694, 5.36, 11.002], [3.373, 7.151, 14.465], [3.696, 3.153, 20.892], [6.395, 8.566, 17.691], [2.452, 8.401, 19.25], [8.896, 8.4, 22.847], [3.524, 10.063, 18.668], [10.193, 3.149, 22.475], [2.282, 8.401, 21.374], [4.945, 3.149, 22.477], [6.417, 10.149, 21.085], [6.515, 4.793, 17.231], [7.72, 4.638, 15.268], [8.945, 6.648, 20.889], [9.216, 9.971, 18.794], [8.896, 1.402, 22.847], [10.193, 6.648, 22.475], [10.194, 10.148, 22.476], [7.53, 1.399, 21.371], [1.069, 4.97, 17.295], [5.079, 5.421, 15.874], [3.764, 3.358, 18.726], [6.364, 5.218, 11.97], [8.945, 10.148, 20.89], [3.647, 8.402, 22.85], [9.582, 5.627, 14.87], [0.046, 3.234, 17.308], [3.647, 4.906, 22.851], [2.281, 4.902, 21.375], [3.668, 6.736, 18.841], [10.036, 7.289, 14.009], [0.837, 4.899, 22.897], [3.647, 1.402, 22.85], [8.897, 4.901, 22.848], [1.168, 6.651, 21.086], [2.547, 3.27, 17.118], [8.947, 3.149, 20.889], [6.09, 8.398, 22.895], [10.303, 5.044, 18.998], [6.418, 3.149, 21.086], [0.79, 1.714, 14.951], [4.944, 10.148, 22.476], [1.323, 1.591, 16.918], [10.47, 0.897, 18.238], [6.089, 1.399, 22.898], [7.882, 1.427, 19.213], [1.168, 3.149, 21.088], [1.168, 10.151, 21.087], [7.531, 4.899, 21.372], [2.847, 1.472, 19.211], [2.28, 1.4, 21.375], [9.02, 6.656, 18.662], [10.159, 8.295, 18.58], [7.53, 8.4, 21.372], [6.784, 1.373, 17.406], [7.748, 4.812, 19.147], [5.38, 2.846, 17.663], [3.696, 10.15, 20.892], [4.944, 6.648, 22.475], [6.417, 6.649, 21.085], [3.696, 6.652, 20.891], [7.705, 8.395, 19.304], [7.879, 3.13, 17.228], [0.839, 8.4, 22.899], [0.82, 4.853, 15.24], [4.983, 5.171, 18.614], [9.153, 3.276, 18.772], [7.856, 10.022, 17.249], [2.459, 4.958, 19.199], [0.839, 1.398, 22.899], [9.863, 6.158, 16.817], [6.089, 4.898, 22.897], [6.769, 1.468, 15.358], [5.332, 0.001, 17.815], [9.601, 1.257, 12.89], [3.346, 3.899, 14.055], [7.69, 2.806, 14.135], [4.95, 8.286, 19.012], [7.292, 6.712, 17.387], [4.442, 10.192, 14.357], [2.558, 0.021, 16.989], [6.332, 2.241, 12.467], [1.49, 7.832, 13.443]]}, "structure_after_r2SCAN": {"cell_angstrom": [10.5, 10.5, 28.0], "elements": "O Si O Si O O O O O O Si O Si O O O O Si O Si O O O Si O O Si O O O O Si Si Si O O Si O Si O O O O O O O Si Si Si O Si O Si Si O Si O O O O Si O Si Si O O O O O O Si O O Hf O O Hf Hf Hf Hf O Hf O O Hf O Hf Hf Hf Hf O Hf O O O Hf O O Hf Hf O O O O O O O O O O O Hf Hf O O O O O Hf O Hf Hf O Hf Hf O O O Hf O O O O O O O Hf O O O O O O O O Cs Ce O O Cs O O Ce", "tags": "011100111010010010100100011001100000111000110001110100000111101111111011211212222112122221111221122112222122121211212221211211122221121111121211111111111", "positions_angstrom": [[3.092, 1.121, 7.467], [0.83, 9.287, 10.223], [5.853, 8.104, 11.501], [9.059, 0.561, 11.42], [2.183, 6.984, 5.676], [3.866, 6.94, 7.716], [1.751, 2.059, 9.605], [10.181, 8.303, 9.588], [1.684, 8.529, 11.325], [9.058, 6.115, 8.385], [6.566, 9.472, 10.938], [5.565, 9.463, 7.308], [1.804, 0.98, 8.432], [0.248, 5.772, 10.313], [3.583, 2.873, 5.653], [0.832, 9.074, 6.314], [8.182, 4.027, 10.368], [8.568, 6.41, 6.874], [1.826, 10.017, 9.169], [7.041, 9.083, 7.87], [3.903, 4.361, 7.95], [1.86, 6.074, 12.418], [1.005, 6.893, 7.987], [4.42, 4.039, 6.436], [9.868, 6.897, 5.985], [7.864, 6.593, 10.754], [7.933, 5.128, 11.5], [9.535, 0.22, 5.306], [8.294, 2.97, 7.935], [1.718, 1.54, 12.375], [7.877, 9.988, 11.757], [8.001, 0.454, 5.839], [0.483, 0.132, 6.041], [3.167, 1.306, 5.862], [6.786, 10.088, 5.101], [8.024, 4.979, 6.252], [5.494, 1.844, 11.028], [6.212, 2.413, 9.665], [3.704, 7.022, 15.641], [7.524, 7.674, 7.116], [7.779, 2.079, 5.66], [0.487, 0.898, 7.488], [7.03, 9.046, 9.455], [2.426, 6.696, 16.659], [7.997, 10.326, 7.368], [5.934, 3.531, 6.642], [3.774, 6.914, 6.072], [7.816, 2.734, 9.493], [2.288, 2.361, 11.094], [5.5, 0.196, 10.987], [7.532, 3.424, 6.584], [5.339, 6.122, 9.635], [3.947, 5.738, 8.823], [5.308, 9.598, 5.711], [4.627, 8.132, 5.36], [0.841, 7.464, 6.463], [4.285, 0.281, 5.294], [8.586, 1.507, 10.205], [-0.074, 10.422, 10.931], [0.862, 10.043, 13.789], [0.555, 1.074, 13.478], [4.343, 5.45, 5.608], [10.34, 6.766, 9.113], [6.202, 6.613, 10.914], [4.374, 8.214, 16.546], [1.75, 3.835, 11.346], [3.918, 2.26, 11.131], [2.816, 5.735, 9.927], [8.778, 4.767, 12.826], [1.712, 0.873, 5.229], [1.668, 5.403, 11.005], [3.202, 7.619, 14.259], [3.305, 3.628, 20.579], [6.016, 9.009, 17.517], [2.097, 8.852, 18.916], [8.506, 8.874, 22.534], [3.159, 10.514, 18.405], [9.802, 3.623, 22.162], [1.891, 8.875, 21.061], [4.554, 3.623, 22.163], [6.026, 10.623, 20.771], [6.189, 5.201, 16.986], [7.33, 5.033, 15.006], [8.555, 7.122, 20.576], [8.841, 10.437, 18.505], [8.505, 1.876, 22.533], [9.802, 7.122, 22.161], [9.804, 10.622, 22.162], [7.139, 1.873, 21.058], [0.717, 5.424, 17.015], [4.738, 5.78, 15.624], [3.408, 3.892, 18.469], [6.302, 5.308, 11.943], [8.554, 10.622, 20.576], [3.256, 8.876, 22.537], [9.212, 6.009, 14.622], [-0.332, 3.707, 16.869], [3.256, 5.38, 22.538], [1.89, 5.376, 21.062], [3.37, 7.27, 18.502], [9.573, 7.558, 13.588], [0.447, 5.374, 22.584], [3.256, 1.876, 22.536], [8.506, 5.375, 22.534], [0.777, 7.125, 20.773], [2.201, 3.743, 16.866], [8.556, 3.624, 20.575], [5.699, 8.872, 22.582], [9.927, 5.438, 18.695], [6.028, 3.623, 20.773], [0.632, 1.96, 14.827], [4.554, 10.622, 22.163], [1.023, 2.043, 16.84], [10.012, 1.564, 18.157], [5.698, 1.873, 22.584], [7.436, 1.872, 18.928], [0.777, 3.624, 20.774], [0.777, 10.625, 20.774], [7.14, 5.373, 21.058], [2.408, 1.953, 18.865], [1.889, 1.875, 21.062], [8.664, 7.098, 18.36], [9.783, 8.779, 18.261], [7.139, 8.874, 21.059], [6.363, 1.792, 17.156], [7.385, 5.228, 18.801], [5.037, 3.306, 17.46], [3.305, 10.625, 20.578], [4.553, 7.123, 22.162], [6.026, 7.123, 20.771], [3.306, 7.126, 20.578], [7.371, 8.869, 19.012], [7.552, 3.476, 16.874], [0.448, 8.874, 22.586], [0.555, 5.482, 14.924], [4.628, 5.641, 18.342], [8.843, 3.634, 18.43], [7.469, 10.475, 16.977], [2.1, 5.468, 18.907], [0.448, 1.873, 22.586], [9.485, 6.607, 16.544], [5.698, 5.372, 22.584], [6.251, 1.897, 15.109], [4.913, 0.396, 17.439], [9.511, 1.35, 12.812], [3.182, 3.99, 14.007], [7.463, 3.109, 14.051], [4.661, 8.811, 18.942], [6.915, 7.172, 17.115], [4.069, 10.459, 14.121], [2.119, 0.39, 16.772], [6.307, 2.376, 12.324], [1.192, 7.905, 13.34]]}, "run_times": ["melt and quench of 2 cells with the learned potential PET-MAD, 64 runs (153 atoms): 3,071 to 5,132 s each on 4 vCPUs (AMD EPYC, Intel Xeon).", "r²SCAN relaxation, 125 runs (153 atoms): 310 to 4,930 s each on 16 vCPUs (AMD EPYC, Intel Xeon).", "HSE06 single point, 4 runs (153 atoms): 398 to 984 s each on 16 vCPUs (AMD EPYC, Intel Xeon).", "r²SCAN relaxation, with no result as it passed its time limit: 21,604 s on 16 vCPUs (AMD EPYC)."]}